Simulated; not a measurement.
{"formula": "Bi2Se3", "space_group": "R-3m", "property": "relaxed structure and ground state", "method": {"name": "BEEF-vdW", "program": "VASP 6.6.1", "in_general": "The crystal is relaxed with density functional theory in VASP, a plane-wave PAW code, using BEEF-vdW, a nonlocal van der Waals functional that was trained on molecules, solids and surfaces, with spin. DFT starts from a learned potential's guess (PET-MAD or PET-OMat) where that lies near the starting structure, and from the starting structure too where the guess goes far. A few collinear magnetic orders are tried wherever a moment survives, and the relaxation keeps the starting symmetry unless such an order lowers it. All this is at 0 K, for perfectly ordered crystals, without zero-point energy, spin–orbit coupling or a Hubbard U. VASP gives the energies, forces and stresses, and our own optimiser moves the atoms and the cell, with the stress corrected for the finite cutoff.", "caveats": ["Spin–orbit coupling, which is left out, may narrow or close this gap. In our tests on 266 insulators with bismuth, pooled over methods from PBE and r²SCAN to hybrids and G₀W₀, it took 0.45 eV off the gap in the median, and up to 1.7."]}, "values": {"volume_Å3_per_atom": 32.3, "density_g_per_cm3": 6.73, "formation_energy_eV_per_atom": -0.394, "band_gap_eV": 0.75, "least_direct_gap_eV": 0.75, "magnetic_order": "none"}, "structure": {"cell": {"a": 4.226, "c": 31.327}, "sites": [["Bi", "6c", 0, 0, 0.3963], ["Se", "3a", 0, 0, 0], ["Se", "6c", 0, 0, 0.2203]], "relaxed_in": "BEEF-vdW", "starting_structure": "a measured one from the Crystallography Open Database", "before_relaxation": {"space_group": "R-3m", "cell": {"a": 4.143, "c": 28.636}, "sites": [["Bi", "6c", 0, 0, 0.4008], ["Se", "3a", 0, 0, 0], ["Se", "6c", 0, 0, 0.2117]]}}, "measured": ["Measured at an unlisted temperature: a = 4.143 Å and c = 28.636 Å (Nakajima, Journal of Physics and Chemistry of Solids, 1963; COD 9011965). The relaxed volume is 13.8% larger. In the measured cell, the relaxed fractional coordinates put every atom within 0.25 Å of its measured place."], "notes_on_the_results": {"notes": ["Relaxed Bi₂Se₃: space group R-3m, 5 atoms in the primitive cell, 32.30 Å³ per atom, 6.73 g/cm³", "Neighbours: Bi has 6 Se (3 at 2.90 and 3 at 3.14 Å) [BiSe₆ octahedron, angles 85 to 94°]. Se1 has 6 Bi at 3.14 Å. Se2 has 3 Bi at 2.90 Å.", "The strongest bonds, judged by their lengths, form layers, and the shortest contact between those is Se–Se at 4.15 Å.", "Formation energy: −0.394 eV per atom, from rhombohedral Bi (space group R-3m) and trigonal Se (space group P3_121).", "Magnetism: no moments survive from a start with parallel spins.", "Band gap (BEEF-vdW): 0.75 eV, direct, at Γ. Spin–orbit coupling, which is left out, may narrow or close this gap. In our tests on 266 insulators with bismuth, pooled over methods from PBE and r²SCAN to hybrids and G₀W₀, it took 0.45 eV off the gap in the median, and up to 1.7."]}, "run_times": {"this_calculation": ["VASP, BEEF-vdW single point (5 atoms, 49 k-points, spin-polarised, light settings): 34 s on 16 vCPUs (Intel Xeon).", "The learned potential PET-OMat, finite-difference Hessian to precondition DFT's relaxation, 2 runs (5 atoms): 8 to 9 s each on 4 vCPUs (Intel Xeon).", "VASP, BEEF-vdW relaxation, 2 runs (5 atoms): 1.9 min (100 k-points, 4 steps) and 2.2 min (144 k-points, 3 steps) on 16 vCPUs (AMD EPYC).", "VASP, BEEF-vdW single point with band energies (5 atoms, 144 k-points, bands at 102 k-points): 98 s on 16 vCPUs (Intel Xeon).", "Together these used 1.7 vCPU-hours."]}}